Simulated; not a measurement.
{"material": "amorphous SiO₂/largely crystalline HfO₂ with an oxide layer of 50% Dy and 50% Ra", "family": "dipole layers between amorphous silica and largely crystalline hafnia", "design": {"dopant": "Dy", "codopant": "Ra", "share": 50}, "added_cations_1e14_per_cm2": {"Dy": 3.63, "Ra": 3.63}, "method": "Learned potentials made this structure. NEP89 quenched the two films, and PET-MAD relaxed them, and then, with every mass set to 25 u, melted the middle of the stack at 5000 K, held it at 3200 K for 4.5 ps, cooled it to 1400 K in 9 ps and then to 100 K, and relaxed it. r²SCAN in our DFT code at 500 eV (PAW, Γ point, dipole correction) then relaxed it for up to 12 steps, towards 0.12 eV/Å. Atoms tagged 0 stayed where the potentials put them, and those tagged 2 moved as one body. The undoped stacks' and crystalline oxides' values were calculated beforehand in our DFT code, with the same PAW files. A threshold shift is the vacuum step of a blank, which is the same stack with a layer of HfO₂, less this stack's. The learned potential is poor for open 4f shells, so it melted Y in place of Dy, and only the DFT relaxation tells the two apart. There Dy is trivalent, with its 4f electrons held in the core, so their levels are left out of the gap.", "check_against_measurements": "This method missed its check: for six elements, differences between mean shifts were 0.32 V off, where 0.25 was allowed and predicting no change gives 0.44. That supports a large change's direction, and not its size. The other quantities are unchecked. Measured with Dy alone, in other stacks: about −0.25 V from a 1 nm cap, of which an unknown share reached the interface (Van Elshocht et al., Journal of Vacuum Science and Technology B 27, 209, 2009). No measured shift was compared for Ra.", "limits": "There is no silicon channel, gate metal or fixed charge, and the layer was put at the interface by hand. The potentials have no explicit long-range electrostatics. PET-MAD's energies favour large dipoles more than r²SCAN's do, so it probably exaggerates differences between layers. The slab's free faces can set its gap. The melt's height is fixed by an assumed volume for each oxide, which the added thickness mostly repeats.", "note": "This is one small glass. Its step scatters from glass to glass by 0.6 to 1.2 V, depending on the layer, so only the mean of many is a prediction. A state's shares are as our DFT code divides it among the atoms, and another division would give other shares.", "caution": "Some of these results are doubtful; see the notes after them.", "zero_of_the_shifts": "The blank only adds HfO₂ to HfO₂, which should shift nothing, yet its vacuum step lies 0.26 ± 0.05 V from that of the stack with no layer, for an unknown cause. So the zero of these shifts is unsure by about that much, and those from the blank were mostly more negative than the measured ones.", "threshold_shift_of_all_cells_V": {"mean": -0.805, "standard_error": 0.084, "cells": 126, "mean_from_the_stack_with_no_layer": -0.534}, "r2SCAN": {"vacuum_step_hafnia_less_silica_eV": -3.278, "slab_gap_eV": 2.212, "highest_filled_state_shares": {"O": 0.92, "Si": 0.05, "Hf": 0.0, "Dy": 0.0, "Ra": 0.03}, "lowest_empty_state_shares": {"O": 0.51, "Si": 0.0, "Hf": 0.48, "Dy": 0.01, "Ra": 0.0}, "threshold_shift_V": 1.42, "largest_force_left_eV_per_angstrom": 0.365, "dopants": {"Dy": {"effective_coordination_number": 5.65, "oxygen_bond_angstrom": 2.269, "share_of_its_oxygens_on_Si": 0.3, "share_of_its_oxygens_on_Hf": 0.83}, "Ra": {"effective_coordination_number": 4.21, "oxygen_bond_angstrom": 2.674, "share_of_its_oxygens_on_Si": 0.92, "share_of_its_oxygens_on_Hf": 0.08}}, "Si_O_Si_bridges": 41, "oxygens_on_one_Si": 14, "O_O_bonds": 0}, "structure_from_the_learned_potentials": {"cell_angstrom": [10.5, 10.5, 30.0], "elements": "O O Si O Si O O O O O Si Si O O O O O O O Si O O Si O O O O O Si O O O O Si O Si O Si O O Si O O O Si O O O Si O Si Si Si Si Si O O O O O O O O O Si Si Si Si O Si O Si Hf O O O Hf Hf O O O O O O Hf Hf O O O O O O O O O O O O O O O Hf Hf O O Hf Hf O O Hf Hf O O O Hf O O Hf Hf Hf O Hf O O O O O Hf O O Hf Hf O Hf O O O O Hf Hf O O Hf Hf Dy Ra O O Ra O Dy O Ra O O O Dy O Ra Dy O O", "tags": "000100110111100000111011001101010000010101100100101111111100111110000000112212212121222121111221222222112111122221221122112121122211211112121112111111111111111111", "positions_angstrom": [[3.497, 2.172, 6.449], [4.709, 10.22, 8.776], [0.591, 2.062, 8.811], [7.485, 2.582, 9.518], [2.102, 1.363, 6.459], [1.678, 7.81, 5.352], [4.667, 3.347, 16.557], [2.968, 3.453, 10.479], [9.574, 1.588, 8.468], [8.485, 0.515, 10.769], [6.991, 4.056, 9.9], [9.584, 5.271, 11.511], [5.568, 3.912, 10.686], [1.025, 2.388, 5.794], [9.637, 4.157, 6.542], [4.038, 8.484, 6.004], [7.383, 0.137, 8.418], [5.687, 0.768, 6.609], [4.926, 8.398, 10.824], [4.039, 3.374, 15.025], [9.744, 6.681, 10.769], [10.448, 8.305, 9.084], [4.455, 2.796, 10.207], [8.123, 4.669, 10.896], [1.365, 6.654, 7.732], [8.922, 6.267, 8.163], [7.811, 8.067, 9.785], [2.495, 8.299, 9.909], [2.509, 8.99, 6.11], [8.434, 10.212, 13.327], [2.26, 10.498, 5.584], [0.835, 1.991, 10.386], [4.19, 7.248, 8.38], [8.236, 1.189, 9.286], [9.948, 6.637, 5.817], [6.011, 10.142, 7.751], [7.526, 5.428, 6.122], [4.112, 8.594, 9.499], [5.747, 3.474, 6.524], [5.019, 2.775, 13.844], [4.978, 2.168, 7.064], [9.355, 9.049, 15.535], [9.321, 5.493, 13.071], [4.911, 2.234, 8.707], [9.001, 5.64, 6.671], [3.762, 4.944, 14.61], [5.216, 6.1, 6.484], [1.629, 1.094, 8.008], [0.422, 2.025, 13.647], [0.963, 3.523, 8.171], [4.57, 6.215, 15.224], [9.147, 7.363, 9.376], [5.275, 1.51, 12.785], [1.5, 3.234, 11.198], [8.292, 10.167, 15.017], [0.433, 4.453, 11.079], [6.062, 6.36, 14.658], [1.564, 2.815, 12.75], [6.573, 4.87, 8.577], [2.074, 9.091, 7.662], [8.35, 1.09, 15.754], [4.588, 1.627, 11.33], [9.49, 2.086, 12.69], [2.757, 2.431, 15.21], [8.374, 0.993, 12.301], [6.244, 4.941, 6.97], [4.938, 7.596, 7.012], [1.471, 7.997, 8.657], [6.199, 8.6, 7.284], [1.042, 6.544, 6.133], [1.518, 5.007, 5.849], [0.704, 3.779, 6.569], [10.033, 7.132, 20.588], [4.676, 0.553, 20.962], [6.385, 6.494, 22.833], [9.885, 3.971, 22.643], [6.18, 2.072, 20.762], [8.135, 5.378, 23.125], [8.131, 9.257, 24.579], [6.392, 0.886, 19.006], [6.385, 3.969, 22.642], [10.063, 5.939, 18.982], [2.885, 6.493, 22.835], [1.06, 0.566, 20.984], [4.634, 5.379, 23.125], [1.133, 0.131, 23.111], [8.138, 6.818, 24.645], [9.67, 3.394, 19.389], [9.884, 1.25, 22.825], [6.438, 8.882, 19.752], [6.839, 9.461, 15.273], [9.645, 0.785, 18.98], [6.545, 6.068, 18.9], [4.632, 9.258, 24.583], [4.635, 6.818, 24.648], [1.077, 3.63, 17.387], [6.382, 9.222, 22.63], [4.633, 4.004, 24.594], [9.885, 6.496, 22.823], [4.633, 1.563, 24.64], [9.885, 9.224, 22.628], [6.386, 7.968, 24.216], [3.411, 7.517, 17.567], [3.663, 8.43, 19.466], [2.885, 9.219, 22.629], [6.381, 7.079, 20.588], [8.27, 4.764, 18.904], [8.31, 4.379, 17.028], [4.226, 0.616, 17.028], [1.134, 5.379, 23.124], [9.885, 7.966, 24.21], [1.135, 4.005, 24.596], [1.134, 1.562, 24.642], [4.593, 5.967, 16.875], [2.885, 7.968, 24.216], [2.884, 1.245, 22.824], [10.374, 2.894, 14.894], [4.714, 10.161, 18.813], [9.885, 2.712, 24.223], [6.384, 2.711, 24.222], [1.047, 0.897, 17.1], [2.659, 2.011, 17.158], [8.133, 4.004, 24.598], [1.243, 3.071, 20.668], [2.883, 3.969, 22.64], [6.851, 3.485, 19.522], [4.646, 6.192, 21.015], [4.633, 0.129, 23.11], [1.13, 6.817, 24.646], [6.384, 1.246, 22.827], [10.082, 1.892, 20.701], [2.941, 1.949, 20.616], [8.134, 1.562, 24.644], [2.767, 7.11, 20.704], [8.124, 0.876, 21.06], [5.046, 8.711, 17.391], [1.154, 5.783, 21.037], [1.133, 9.257, 24.582], [1.177, 4.454, 19.129], [8.134, 0.132, 23.11], [0.801, 0.497, 13.869], [8.156, 6.116, 20.975], [7.996, 10.189, 19.455], [2.884, 2.711, 24.22], [9.827, 2.332, 16.87], [7.801, 3.88, 14.246], [4.573, 3.137, 20.734], [9.174, 8.58, 19.431], [0.977, 8.625, 14.162], [3.704, 7.641, 15.254], [4.865, 4.389, 18.496], [2.869, 0.626, 19.094], [7.62, 7.297, 16.534], [1.782, 8.491, 17.205], [6.917, 1.692, 12.587], [4.849, 0.14, 13.46], [0.988, 9.865, 18.726], [3.007, 3.213, 18.87], [6.894, 7.901, 12.015], [4.752, 9.78, 15.386], [1.154, 8.277, 20.4], [2.736, 5.993, 18.937]]}, "structure_after_r2SCAN": {"cell_angstrom": [10.5, 10.5, 30.0], "elements": "O O Si O Si O O O O O Si Si O O O O O O O Si O O Si O O O O O Si O O O O Si O Si O Si O O Si O O O Si O O O Si O Si Si Si Si Si O O O O O O O O O Si Si Si Si O Si O Si Hf O O O Hf Hf O O O O O O Hf Hf O O O O O O O O O O O O O O O Hf Hf O O Hf Hf O O Hf Hf O O O Hf O O Hf Hf Hf O Hf O O O O O Hf O O Hf Hf O Hf O O O O Hf Hf O O Hf Hf Dy Ra O O Ra O Dy O Ra O O O Dy O Ra Dy O O", "tags": "000100110111100000111011001101010000010101100100101111111100111110000000112212212121222121111221222222112111122221221122112121122211211112121112111111111111111111", "positions_angstrom": [[3.497, 2.172, 6.449], [4.709, 10.22, 8.776], [0.591, 2.062, 8.811], [7.48, 2.552, 9.582], [2.102, 1.363, 6.459], [1.678, 7.81, 5.352], [5.004, 2.862, 16.429], [3.031, 3.418, 10.465], [9.574, 1.588, 8.468], [8.693, 0.395, 10.628], [6.986, 4.041, 9.9], [9.587, 5.213, 11.498], [5.588, 3.86, 10.713], [1.025, 2.388, 5.794], [9.637, 4.157, 6.542], [4.038, 8.484, 6.004], [7.383, 0.137, 8.418], [5.687, 0.768, 6.609], [4.835, 8.424, 10.865], [4.308, 3.003, 14.933], [9.746, 6.673, 10.801], [10.448, 8.305, 9.084], [4.497, 2.72, 10.232], [8.128, 4.686, 10.859], [1.365, 6.654, 7.732], [8.922, 6.267, 8.163], [7.816, 8.072, 9.785], [2.479, 8.31, 9.909], [2.509, 8.99, 6.11], [8.707, 9.983, 13.093], [2.26, 10.498, 5.584], [0.886, 1.979, 10.377], [4.19, 7.248, 8.38], [8.236, 1.189, 9.286], [9.948, 6.637, 5.817], [6.011, 10.142, 7.751], [7.526, 5.428, 6.122], [4.131, 8.614, 9.486], [5.747, 3.474, 6.524], [5.266, 2.402, 13.757], [4.978, 2.168, 7.064], [10.116, 8.562, 14.746], [9.373, 5.343, 13.078], [4.911, 2.234, 8.707], [9.001, 5.64, 6.671], [4.136, 4.58, 14.545], [5.216, 6.1, 6.484], [1.629, 1.094, 8.008], [0.579, 1.875, 13.45], [0.963, 3.523, 8.171], [5.106, 5.746, 15.161], [9.134, 7.353, 9.378], [5.46, 1.176, 12.674], [1.552, 3.249, 11.15], [8.872, 9.585, 14.733], [0.46, 4.456, 11.013], [6.552, 5.762, 14.514], [1.639, 2.884, 12.704], [6.573, 4.87, 8.577], [2.074, 9.091, 7.662], [8.886, 0.314, 15.78], [4.653, 1.484, 11.299], [9.595, 1.963, 12.569], [3.01, 2.085, 15.103], [8.561, 0.793, 12.165], [6.244, 4.941, 6.97], [4.938, 7.596, 7.012], [1.471, 7.997, 8.657], [6.199, 8.6, 7.284], [1.042, 6.544, 6.133], [1.518, 5.007, 5.849], [0.704, 3.779, 6.569], [10.534, 6.687, 20.361], [5.178, 0.055, 20.842], [6.873, 6.083, 22.694], [10.373, 3.56, 22.505], [6.672, 1.582, 20.586], [8.623, 4.967, 22.987], [8.619, 8.847, 24.44], [6.854, 0.449, 18.826], [6.873, 3.558, 22.503], [10.541, 5.506, 18.764], [3.372, 6.082, 22.696], [1.538, 0.098, 20.87], [5.122, 4.968, 22.986], [1.621, -0.28, 22.972], [8.626, 6.408, 24.507], [10.112, 3.048, 19.453], [10.372, 0.839, 22.686], [7.037, 8.468, 19.682], [7.492, 8.726, 15.028], [10.13, 0.439, 18.836], [7.037, 5.614, 18.706], [5.12, 8.848, 24.444], [5.123, 6.407, 24.51], [1.475, 3.111, 17.31], [6.87, 8.811, 22.491], [5.121, 3.594, 24.456], [10.373, 6.085, 22.685], [5.12, 1.152, 24.501], [10.373, 8.814, 22.489], [6.873, 7.557, 24.077], [4.002, 7.039, 17.451], [4.392, 7.807, 19.444], [3.372, 8.808, 22.49], [6.823, 6.612, 20.348], [8.708, 4.32, 18.736], [8.805, 3.716, 16.94], [4.692, 0.109, 16.867], [1.621, 4.968, 22.985], [10.373, 7.555, 24.072], [1.623, 3.594, 24.457], [1.622, 1.151, 24.503], [5.081, 5.425, 16.788], [3.372, 7.557, 24.078], [3.372, 0.834, 22.685], [10.551, 2.558, 14.801], [5.218, 9.668, 18.692], [10.372, 2.301, 24.085], [6.872, 2.3, 24.083], [1.518, 0.385, 16.986], [3.13, 1.473, 16.997], [8.621, 3.594, 24.459], [1.744, 2.569, 20.547], [3.371, 3.558, 22.502], [7.296, 3.042, 19.393], [5.153, 5.608, 20.905], [5.121, -0.282, 22.971], [1.618, 6.406, 24.507], [6.872, 0.835, 22.689], [10.544, 1.443, 20.568], [3.413, 1.413, 20.449], [8.622, 1.152, 24.505], [3.288, 6.549, 20.53], [8.604, 0.349, 20.889], [5.587, 8.28, 17.324], [1.601, 5.286, 20.896], [1.621, 8.846, 24.443], [1.63, 3.955, 19.01], [8.622, -0.279, 22.972], [1.056, 0.385, 13.385], [8.636, 5.758, 20.828], [8.497, 9.756, 19.174], [3.372, 2.3, 24.081], [10.264, 1.788, 16.732], [7.886, 3.336, 14.241], [5.04, 2.601, 20.608], [9.814, 8.236, 19.234], [1.17, 8.66, 12.406], [4.344, 7.211, 15.218], [5.288, 3.898, 18.377], [3.356, 0.028, 18.99], [9.155, 6.376, 15.515], [2.319, 7.92, 17.344], [7.075, 1.416, 12.395], [5.219, -0.23, 13.379], [1.424, 9.375, 18.618], [3.467, 2.642, 18.728], [6.855, 7.65, 12.031], [5.415, 9.22, 15.28], [1.716, 7.772, 20.299], [3.266, 5.421, 18.815]]}, "notes_on_the_results": {"known_limit": "Where our DFT code holds a lanthanide's 4f shell in the core, it uses pslibrary's PAW files with an added f projector. That projector was set by agreement with VASP, so a repeat in VASP isn't wholly independent. "}, "run_times": ["melt and quench of 2 cells with the learned potential PET-MAD, 64 runs (162 atoms): 3,016 to 5,166 s each on 4 vCPUs (AMD EPYC, Intel Xeon).", "r²SCAN relaxation in our DFT code, 126 runs (162 atoms): 286 to 3,027 s each on 16 vCPUs (AMD EPYC, Intel Xeon).", "HSE06 single point in our DFT code, 4 runs (162 atoms): 567 to 840 s each on 16 vCPUs (AMD EPYC)."]}